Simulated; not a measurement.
{"material": "amorphous Hf₁O₁.₇₁N₀.₁₉ on GaN", "family": "amorphous insulators on GaN and silicon carbide", "design": {"channel": "GaN", "host": "Hf", "guest": null, "share": 0.2, "nitrogen": 0.1}, "what": "one periodic stack of amorphous Hf₁O₁.₇₁N₀.₁₉ and GaN(0001), with two interfaces", "formula": "Ga120Hf37H18N128O71", "method": "Quenched from the melt with the learned potential PET-MAD, and partly relaxed in r²SCAN with the channel's inner planes held. The barriers use this stack's line-up, HSE06 edges for the channel, and dielectric-dependent PBE0 edges for the vibrating glass. The channel is two mirrored halves, whose backs are capped with hydrogen and face each other across a gap.", "check_against_measurements": {"summary": "Barriers for holes were compared with 18 photoemission values from three groups, mostly of simple oxides on GaN. A change of insulator within one group's values was 0.63 eV off, against 1.03 eV for predicting no change, but among the metal oxides alone it was hardly better than predicting no change. Barriers for electrons failed the same check (1.6 eV off, no better than no change), and oxynitrides, the interface's own dipole and the other properties are unchecked.", "properties": {"barrier for holes": {"bar": "missed, with an error in a change of 0.63 eV, where 0.5 was allowed and predicting no change gives 1.03", "least_change_taken_as_resolved": "0.65 eV"}}, "failed": {"barrier for electrons": "an error in a change of 1.63 eV, against a bar of 0.50 and 1.60 for predicting no change"}}, "known_limit": "Against 12 measured cases on GaN and SiC, ten of this method's conduction edges were within about 0.8 eV, as often high as low. MgO's was about 3 eV too low, and that of an oxide of Al and Ti 1.5 eV too high. So a change in the barrier for electrons between insulators was no better than predicting none.", "caveats": ["By our own rule, a cell is partly crystallised if its cations' strongest Bragg peak is over half a perfect crystal's. Glassy ones have 0.15 to 0.4 of it, and some lie between.", "The hybrid's gaps of these glasses can miss those of real films by about 2 eV either way. Silica's is 9.9 eV against a measured 8.9 (Afanas'ev and Stesmans, 2000), and MgO's barriers on GaN are 2.3 eV for holes and 0.1 for electrons, against a measured 1.2 and 2.8 (Supardan and colleagues, 2019)."], "against_photoemission": "This very pair wasn't compared. In the check's HfO₂ on GaN, the barrier for holes is 0.31 eV above the median of 2 series of measurements (whose values span 1.3 eV). Nitrogen moves the valence edge, and this design may miss by another amount.", "quench_ps": 13.8, "partly_crystallised": false, "strongest_bragg_peak_of_the_cations": 0.315, "barriers_ev": {"electrons": 1.393, "holes": 0.751}, "r2scan_gap_at_one_k_point_ev": 2.193, "largest_force_left_ev_angstrom": 0.143, "structure_from_learned_potential": {"lattice_angstrom": [[9.567, 5.524, 0.0], [-9.567, 5.524, 0.0], [0.0, 0.0, 44.831]], "sites_fractional": [["Ga", 0.9954, 0.4982, 0.6246], ["Ga", 0.1612, 0.829, 0.6257], ["Ga", 0.9908, 0.9942, 0.6265], ["Ga", 0.16, 0.3301, 0.6264], ["Ga", 0.3271, 0.6641, 0.6272], ["Ga", 0.328, 0.1607, 0.6261], ["Ga", 0.493, 0.4992, 0.6258], ["Ga", 0.6601, 0.8295, 0.6276], ["Ga", 0.4974, 0.0004, 0.623], ["Ga", 0.6633, 0.3313, 0.6254], ["Ga", 0.8261, 0.6636, 0.6251], ["Ga", 0.8289, 0.1657, 0.6238], ["N", 0.1622, 0.6644, 0.6111], ["N", 0.3278, 0.9969, 0.6106], ["N", 0.1606, 0.1621, 0.6132], ["N", 0.3259, 0.4959, 0.6116], ["N", 0.4958, 0.8306, 0.6121], ["N", 0.4949, 0.3303, 0.6122], ["N", 0.6604, 0.6648, 0.6116], ["N", 0.8257, 0.9956, 0.6116], ["N", 0.6645, 0.1679, 0.6103], ["N", 0.8283, 0.4982, 0.6113], ["N", 0.9945, 0.8308, 0.612], ["N", 0.9962, 0.3318, 0.6108], ["Ga", 0.1668, 0.6667, 0.568], ["Ga", 0.3323, 0.9997, 0.5675], ["Ga", 0.166, 0.1662, 0.5686], ["Ga", 0.3322, 0.4995, 0.5682], ["Ga", 0.4997, 0.8322, 0.5683], ["Ga", 0.4994, 0.333, 0.5683], ["Ga", 0.6657, 0.6667, 0.5681], ["Ga", 0.832, 0.9987, 0.5681], ["Ga", 0.6667, 0.1673, 0.5672], ["Ga", 0.8328, 0.4998, 0.5678], ["Ga", 0.9996, 0.8332, 0.5682], ["Ga", 0.0001, 0.3335, 0.5676], ["N", 0.0, 0.5, 0.5536], ["N", 0.1667, 0.8333, 0.5536], ["N", 0.0, 0.0, 0.5536], ["N", 0.1667, 0.3333, 0.5536], ["N", 0.3333, 0.6667, 0.5536], ["N", 0.3333, 0.1667, 0.5536], ["N", 0.5, 0.5, 0.5536], ["N", 0.6667, 0.8333, 0.5536], ["N", 0.5, 0.0, 0.5536], ["N", 0.6667, 0.3333, 0.5536], ["N", 0.8333, 0.6667, 0.5536], ["N", 0.8333, 0.1667, 0.5536], ["Ga", 0.0, 0.5, 0.51], ["Ga", 0.1667, 0.8333, 0.51], ["Ga", 0.0, 0.0, 0.51], ["Ga", 0.1667, 0.3333, 0.51], ["Ga", 0.3333, 0.6667, 0.51], ["Ga", 0.3333, 0.1667, 0.51], ["Ga", 0.5, 0.5, 0.51], ["Ga", 0.6667, 0.8333, 0.51], ["Ga", 0.5, 0.0, 0.51], ["Ga", 0.6667, 0.3333, 0.51], ["Ga", 0.8333, 0.6667, 0.51], ["Ga", 0.8333, 0.1667, 0.51], ["N", 0.1667, 0.6667, 0.4957], ["N", 0.3333, 1.0, 0.4957], ["N", 0.1667, 0.1667, 0.4957], ["N", 0.3333, 0.5, 0.4957], ["N", 0.5, 0.8333, 0.4957], ["N", 0.5, 0.3333, 0.4957], ["N", 0.6667, 0.6667, 0.4957], ["N", 0.8333, 1.0, 0.4957], ["N", 0.6667, 0.1667, 0.4957], ["N", 0.8333, 0.5, 0.4957], ["N", 0.0, 0.8333, 0.4957], ["N", 1.0, 0.3333, 0.4957], ["Ga", 0.1667, 0.6667, 0.4521], ["Ga", 0.3333, 1.0, 0.4521], ["Ga", 0.1667, 0.1667, 0.4521], ["Ga", 0.3333, 0.5, 0.4521], ["Ga", 0.5, 0.8333, 0.4521], ["Ga", 0.5, 0.3333, 0.4521], ["Ga", 0.6667, 0.6667, 0.4521], ["Ga", 0.8333, 1.0, 0.4521], ["Ga", 0.6667, 0.1667, 0.4521], ["Ga", 0.8333, 0.5, 0.4521], ["Ga", 0.0, 0.8333, 0.4521], ["Ga", 1.0, 0.3333, 0.4521], ["N", 0.0, 0.5, 0.4378], ["N", 0.1667, 0.8333, 0.4378], ["N", 0.0, 0.0, 0.4378], ["N", 0.1667, 0.3333, 0.4378], ["N", 0.3333, 0.6667, 0.4378], ["N", 0.3333, 0.1667, 0.4378], ["N", 0.5, 0.5, 0.4378], ["N", 0.6667, 0.8333, 0.4378], ["N", 0.5, 0.0, 0.4378], ["N", 0.6667, 0.3333, 0.4378], ["N", 0.8333, 0.6667, 0.4378], ["N", 0.8333, 0.1667, 0.4378], ["Ga", 0.0, 0.5, 0.3941], ["Ga", 0.1667, 0.8333, 0.3941], ["Ga", 0.0, 0.0, 0.3941], ["Ga", 0.1667, 0.3333, 0.3941], ["Ga", 0.3333, 0.6667, 0.3941], ["Ga", 0.3333, 0.1667, 0.3941], ["Ga", 0.5, 0.5, 0.3941], ["Ga", 0.6667, 0.8333, 0.3941], ["Ga", 0.5, 0.0, 0.3941], ["Ga", 0.6667, 0.3333, 0.3941], ["Ga", 0.8333, 0.6667, 0.3941], ["Ga", 0.8333, 0.1667, 0.3941], ["N", 0.1667, 0.6667, 0.3798], ["N", 0.3333, 1.0, 0.3798], ["N", 0.1667, 0.1667, 0.3798], ["N", 0.3333, 0.5, 0.3798], ["N", 0.5, 0.8333, 0.3798], ["N", 0.5, 0.3333, 0.3798], ["N", 0.6667, 0.6667, 0.3798], ["N", 0.8333, 1.0, 0.3798], ["N", 0.6667, 0.1667, 0.3798], ["N", 0.8333, 0.5, 0.3798], ["N", 0.0, 0.8333, 0.3798], ["N", 1.0, 0.3333, 0.3798], ["H", 0.3333, 1.0, 0.3571], ["H", 0.1667, 0.1667, 0.3571], ["H", 0.3333, 0.5, 0.3571], ["H", 0.5, 0.8333, 0.3571], ["H", 0.6667, 0.6667, 0.3571], ["H", 0.6667, 0.1667, 0.3571], ["H", 0.8333, 0.5, 0.3571], ["H", 0.0, 0.8333, 0.3571], ["H", 1.0, 0.3333, 0.3571], ["Ga", 0.0083, 0.5056, 0.9978], ["Ga", 0.168, 0.8369, 0.0014], ["Ga", 0.0028, 0.0056, 0.0024], ["Ga", 0.1749, 0.3368, 0.999], ["Ga", 0.3366, 0.6733, 0.998], ["Ga", 0.3305, 0.1632, 0.0026], ["Ga", 0.505, 0.5037, 0.9995], ["Ga", 0.6729, 0.8363, 0.0002], ["Ga", 0.505, 0.0018, 0.0031], ["Ga", 0.6623, 0.3299, 0.0002], ["Ga", 0.8387, 0.6674, 0.0008], ["Ga", 0.8366, 0.1737, 0.9987], ["N", 0.1701, 0.6689, 0.0144], ["N", 0.337, 0.9993, 0.016], ["N", 0.1685, 0.1712, 0.0156], ["N", 0.3385, 0.5061, 0.0131], ["N", 0.5049, 0.8336, 0.0143], ["N", 0.4986, 0.3349, 0.0145], ["N", 0.6701, 0.6689, 0.0144], ["N", 0.8339, 0.0059, 0.0142], ["N", 0.6705, 0.1707, 0.0151], ["N", 0.8356, 0.4961, 0.013], ["N", 0.0014, 0.8371, 0.0154], ["N", 0.0078, 0.3381, 0.0128], ["Ga", 0.1671, 0.6663, 0.0576], ["Ga", 0.3334, 0.9994, 0.0589], ["Ga", 0.1669, 0.1679, 0.0586], ["Ga", 0.334, 0.501, 0.0572], ["Ga", 0.5003, 0.8323, 0.0579], ["Ga", 0.5001, 0.3341, 0.0581], ["Ga", 0.6669, 0.6669, 0.0579], ["Ga", 0.8329, 0.001, 0.0579], ["Ga", 0.6679, 0.1678, 0.0583], ["Ga", 0.8342, 0.4991, 0.0573], ["Ga", 0.0003, 0.8337, 0.0584], ["Ga", 0.0014, 0.3344, 0.0569], ["N", 0.0, 0.5, 0.0722], ["N", 0.1667, 0.8333, 0.0722], ["N", 0.0, 0.0, 0.0722], ["N", 0.1667, 0.3333, 0.0722], ["N", 0.3333, 0.6667, 0.0722], ["N", 0.3333, 0.1667, 0.0722], ["N", 0.5, 0.5, 0.0722], ["N", 0.6667, 0.8333, 0.0722], ["N", 0.5, 0.0, 0.0722], ["N", 0.6667, 0.3333, 0.0722], ["N", 0.8333, 0.6667, 0.0722], ["N", 0.8333, 0.1667, 0.0722], ["Ga", 0.0, 0.5, 0.1159], ["Ga", 0.1667, 0.8333, 0.1159], ["Ga", 0.0, 0.0, 0.1159], ["Ga", 0.1667, 0.3333, 0.1159], ["Ga", 0.3333, 0.6667, 0.1159], ["Ga", 0.3333, 0.1667, 0.1159], ["Ga", 0.5, 0.5, 0.1159], ["Ga", 0.6667, 0.8333, 0.1159], ["Ga", 0.5, 0.0, 0.1159], ["Ga", 0.6667, 0.3333, 0.1159], ["Ga", 0.8333, 0.6667, 0.1159], ["Ga", 0.8333, 0.1667, 0.1159], ["N", 0.1667, 0.6667, 0.1301], ["N", 0.3333, 1.0, 0.1301], ["N", 0.1667, 0.1667, 0.1301], ["N", 0.3333, 0.5, 0.1301], ["N", 0.5, 0.8333, 0.1301], ["N", 0.5, 0.3333, 0.1301], ["N", 0.6667, 0.6667, 0.1301], ["N", 0.8333, 1.0, 0.1301], ["N", 0.6667, 0.1667, 0.1301], ["N", 0.8333, 0.5, 0.1301], ["N", 0.0, 0.8333, 0.1301], ["N", 1.0, 0.3333, 0.1301], ["Ga", 0.1667, 0.6667, 0.1738], ["Ga", 0.3333, 1.0, 0.1738], ["Ga", 0.1667, 0.1667, 0.1738], ["Ga", 0.3333, 0.5, 0.1738], ["Ga", 0.5, 0.8333, 0.1738], ["Ga", 0.5, 0.3333, 0.1738], ["Ga", 0.6667, 0.6667, 0.1738], ["Ga", 0.8333, 1.0, 0.1738], ["Ga", 0.6667, 0.1667, 0.1738], ["Ga", 0.8333, 0.5, 0.1738], ["Ga", 0.0, 0.8333, 0.1738], ["Ga", 1.0, 0.3333, 0.1738], ["N", 0.0, 0.5, 0.1881], ["N", 0.1667, 0.8333, 0.1881], ["N", 0.0, 0.0, 0.1881], ["N", 0.1667, 0.3333, 0.1881], ["N", 0.3333, 0.6667, 0.1881], ["N", 0.3333, 0.1667, 0.1881], ["N", 0.5, 0.5, 0.1881], ["N", 0.6667, 0.8333, 0.1881], ["N", 0.5, 0.0, 0.1881], ["N", 0.6667, 0.3333, 0.1881], ["N", 0.8333, 0.6667, 0.1881], ["N", 0.8333, 0.1667, 0.1881], ["Ga", 0.0, 0.5, 0.2317], ["Ga", 0.1667, 0.8333, 0.2317], ["Ga", 0.0, 0.0, 0.2317], ["Ga", 0.1667, 0.3333, 0.2317], ["Ga", 0.3333, 0.6667, 0.2317], ["Ga", 0.3333, 0.1667, 0.2317], ["Ga", 0.5, 0.5, 0.2317], ["Ga", 0.6667, 0.8333, 0.2317], ["Ga", 0.5, 0.0, 0.2317], ["Ga", 0.6667, 0.3333, 0.2317], ["Ga", 0.8333, 0.6667, 0.2317], ["Ga", 0.8333, 0.1667, 0.2317], ["N", 0.1667, 0.6667, 0.246], ["N", 0.3333, 1.0, 0.246], ["N", 0.1667, 0.1667, 0.246], ["N", 0.3333, 0.5, 0.246], ["N", 0.5, 0.8333, 0.246], ["N", 0.5, 0.3333, 0.246], ["N", 0.6667, 0.6667, 0.246], ["N", 0.8333, 1.0, 0.246], ["N", 0.6667, 0.1667, 0.246], ["N", 0.8333, 0.5, 0.246], ["N", 0.0, 0.8333, 0.246], ["N", 1.0, 0.3333, 0.246], ["H", 0.3333, 1.0, 0.2688], ["H", 0.1667, 0.1667, 0.2688], ["H", 0.3333, 0.5, 0.2688], ["H", 0.5, 0.8333, 0.2688], ["H", 0.6667, 0.6667, 0.2688], ["H", 0.6667, 0.1667, 0.2688], ["H", 0.8333, 0.5, 0.2688], ["H", 0.0, 0.8333, 0.2688], ["H", 1.0, 0.3333, 0.2688], ["O", 0.8188, 0.163, 0.6653], ["N", 0.8518, 0.1877, 0.7758], ["O", 0.0827, 0.6496, 0.8252], ["O", 0.9896, 0.4978, 0.6663], ["O", 0.9523, 0.3612, 0.8791], ["N", 0.8635, 0.5403, 0.8594], ["Hf", 0.8175, 0.8102, 0.6962], ["Hf", 0.4561, 0.1299, 0.9376], ["O", 0.0536, 0.3131, 0.7221], ["Hf", 0.3163, 0.4212, 0.7558], ["O", 0.6569, 0.4587, 0.7172], ["N", 0.8302, 0.6622, 0.9595], ["Hf", 0.8597, 0.8314, 0.9381], ["O", 0.6233, 0.1169, 0.8421], ["N", 0.3513, 0.6883, 0.9551], ["N", 0.4629, 0.1446, 0.7851], ["O", 0.9402, 0.0039, 0.7801], ["Hf", 0.3601, 0.5198, 0.9348], ["O", 0.745, 0.618, 0.8155], ["Hf", 0.7404, 0.32, 0.8675], ["O", 0.3253, 0.556, 0.7235], ["O", 0.3835, 0.7925, 0.8548], ["O", 0.7654, 0.0823, 0.7182], ["Hf", 0.3834, 0.6223, 0.8685], ["O", 0.382, 0.5987, 0.7886], ["Hf", 0.0301, 0.2012, 0.7942], ["O", 0.5247, 0.0131, 0.9617], ["Hf", 0.9353, 0.3623, 0.7493], ["O", 0.6538, 0.8076, 0.6697], ["O", 0.154, 0.8188, 0.9612], ["Hf", 0.4183, 0.9651, 0.7535], ["O", 0.5158, 0.5137, 0.9566], ["O", 0.4851, 0.6914, 0.9071], ["O", 0.2223, 0.2271, 0.7801], ["O", 0.0371, 0.9414, 0.9123], ["O", 0.1956, 0.5041, 0.8436], ["O", 0.3371, 0.3043, 0.8355], ["O", 0.2607, 0.7749, 0.7731], ["O", 0.3296, 0.0596, 0.8563], ["Hf", 0.9424, 0.353, 0.9292], ["Hf", 0.4757, 0.9885, 0.8717], ["Hf", 0.7632, 0.9653, 0.7547], ["O", 0.1771, 0.8433, 0.6662], ["O", 0.036, 0.2372, 0.9136], ["O", 0.0091, 0.5394, 0.7755], ["Hf", 0.2027, 0.7294, 0.9314], ["O", 0.8384, 0.2159, 0.959], ["Hf", 0.0646, 0.583, 0.8674], ["O", 0.6026, 0.3713, 0.8489], ["O", 0.3147, 0.4219, 0.8902], ["O", 0.2223, 0.9191, 0.7313], ["O", 0.3424, 0.1545, 0.6685], ["O", 0.7067, 0.8119, 0.7909], ["Hf", 0.3311, 0.9756, 0.69], ["Hf", 0.1025, 0.9385, 0.8695], ["O", 0.6935, 0.8524, 0.9568], ["O", 0.6658, 0.3349, 0.6681], ["Hf", 0.6731, 0.1759, 0.7983], ["Hf", 0.7195, 0.6013, 0.8646], ["O", 0.2961, 0.115, 0.9631], ["Hf", 0.0722, 0.7328, 0.7465], ["O", 0.7699, 0.6945, 0.9051], ["O", 0.5717, 0.462, 0.8968], ["O", 0.8179, 0.6569, 0.6667], ["O", 0.5926, 0.985, 0.7739], ["O", 0.5067, 0.0299, 0.6636], ["O", 0.9624, 0.738, 0.7824], ["Hf", 0.1084, 0.3015, 0.8709], ["O", 0.2127, 0.3405, 0.9572], ["Hf", 0.5517, 0.3168, 0.752], ["O", 0.0503, 0.57, 0.7201], ["Hf", 0.9053, 0.8452, 0.8076], ["O", 0.1332, 0.4066, 0.777], ["N", 0.4531, 0.8915, 0.7144], ["O", 0.5439, 0.6235, 0.8465], ["O", 0.3722, 0.9182, 0.9155], ["N", 0.3193, 0.6487, 0.6686], ["O", 0.4825, 0.4853, 0.6667], ["Hf", 0.4784, 0.7342, 0.6994], ["O", 0.9121, 0.7084, 0.7193], ["O", 0.7988, 0.4074, 0.9144], ["O", 0.55, 0.1901, 0.8943], ["O", 0.1557, 0.144, 0.8789], ["O", 0.38, 0.3241, 0.7269], ["Hf", 0.1477, 0.1447, 0.9305], ["O", 0.9196, 0.9844, 0.7225], ["Hf", 0.5428, 0.8714, 0.9339], ["Hf", 0.4877, 0.3393, 0.6887], ["O", 0.6059, 0.3104, 0.9588], ["O", 0.8997, 0.8197, 0.8532], ["O", 0.7351, 0.371, 0.7748], ["O", 0.3461, 0.2079, 0.9155], ["O", 0.0014, 0.1899, 0.8363], ["Hf", 0.656, 0.1492, 0.6948], ["O", 0.1115, 0.9838, 0.8214], ["O", 0.1907, 0.569, 0.902], ["O", 0.9972, 0.0188, 0.9614], ["O", 0.6209, 0.9789, 0.8974], ["N", 0.5018, 0.1569, 0.7211], ["Hf", 0.953, 0.1435, 0.6929], ["O", 0.5046, 0.4571, 0.7745], ["O", 0.1187, 0.7666, 0.8883], ["O", 0.0429, 0.5212, 0.9555], ["O", 0.9535, 0.9831, 0.6678], ["O", 0.6616, 0.7807, 0.727], ["Hf", 0.4182, 0.2853, 0.8745], ["Hf", 0.6896, 0.4978, 0.9341], ["Hf", 0.5651, 0.6221, 0.8018], ["O", 0.1214, 0.3165, 0.6679], ["Hf", 0.1555, 0.4969, 0.6904], ["O", 0.8079, 0.3369, 0.7154], ["Hf", 0.3029, 0.1457, 0.8107], ["Hf", 0.1996, 0.5997, 0.7978], ["O", 0.8281, 0.3401, 0.8242], ["Hf", 0.8712, 0.5307, 0.8095], ["Hf", 0.8488, 0.5225, 0.6944]]}, "structure_after_r2scan": {"lattice_angstrom": [[9.567, 5.524, 0.0], [-9.567, 5.524, 0.0], [0.0, 0.0, 44.831]], "sites_fractional": [["Ga", 0.9978, 0.4979, 0.6247], ["Ga", 0.1633, 0.829, 0.6255], ["Ga", 0.9926, 0.9937, 0.6263], ["Ga", 0.162, 0.3299, 0.6262], ["Ga", 0.3293, 0.664, 0.6275], ["Ga", 0.3301, 0.1607, 0.6261], ["Ga", 0.495, 0.4983, 0.6256], ["Ga", 0.6624, 0.8287, 0.6276], ["Ga", 0.4989, 0.0002, 0.623], ["Ga", 0.6653, 0.3307, 0.6255], ["Ga", 0.8282, 0.6628, 0.6252], ["Ga", 0.8307, 0.1651, 0.624], ["N", 0.1643, 0.6642, 0.6111], ["N", 0.3296, 0.9971, 0.6105], ["N", 0.1625, 0.1618, 0.6131], ["N", 0.328, 0.4959, 0.6116], ["N", 0.4981, 0.8306, 0.6122], ["N", 0.497, 0.3297, 0.6121], ["N", 0.6626, 0.6642, 0.6116], ["N", 0.8275, 0.9953, 0.6116], ["N", 0.6664, 0.1674, 0.6103], ["N", 0.8304, 0.4976, 0.6114], ["N", 0.996, 0.8301, 0.6119], ["N", 0.9977, 0.3313, 0.6108], ["Ga", 0.167, 0.6666, 0.5681], ["Ga", 0.3325, 0.9998, 0.5676], ["Ga", 0.1661, 0.1662, 0.5686], ["Ga", 0.3324, 0.4996, 0.5683], ["Ga", 0.4999, 0.8322, 0.5684], ["Ga", 0.4996, 0.3329, 0.5683], ["Ga", 0.666, 0.6667, 0.5682], ["Ga", 0.832, 0.9987, 0.5682], ["Ga", 0.6669, 0.1674, 0.5673], ["Ga", 0.833, 0.4998, 0.5679], ["Ga", 0.9997, 0.8331, 0.5682], ["Ga", 0.0002, 0.3335, 0.5677], ["N", 0.0, 0.5, 0.5536], ["N", 0.1667, 0.8333, 0.5536], ["N", 0.0, 0.0, 0.5536], ["N", 0.1667, 0.3333, 0.5536], ["N", 0.3333, 0.6667, 0.5536], ["N", 0.3333, 0.1667, 0.5536], ["N", 0.5, 0.5, 0.5536], ["N", 0.6667, 0.8333, 0.5536], ["N", 0.5, 0.0, 0.5536], ["N", 0.6667, 0.3333, 0.5536], ["N", 0.8333, 0.6667, 0.5536], ["N", 0.8333, 0.1667, 0.5536], ["Ga", 0.0, 0.5, 0.51], ["Ga", 0.1667, 0.8333, 0.51], ["Ga", 0.0, 0.0, 0.51], ["Ga", 0.1667, 0.3333, 0.51], ["Ga", 0.3333, 0.6667, 0.51], ["Ga", 0.3333, 0.1667, 0.51], ["Ga", 0.5, 0.5, 0.51], ["Ga", 0.6667, 0.8333, 0.51], ["Ga", 0.5, 0.0, 0.51], ["Ga", 0.6667, 0.3333, 0.51], ["Ga", 0.8333, 0.6667, 0.51], ["Ga", 0.8333, 0.1667, 0.51], ["N", 0.1667, 0.6667, 0.4957], ["N", 0.3333, 1.0, 0.4957], ["N", 0.1667, 0.1667, 0.4957], ["N", 0.3333, 0.5, 0.4957], ["N", 0.5, 0.8333, 0.4957], ["N", 0.5, 0.3333, 0.4957], ["N", 0.6667, 0.6667, 0.4957], ["N", 0.8333, 1.0, 0.4957], ["N", 0.6667, 0.1667, 0.4957], ["N", 0.8333, 0.5, 0.4957], ["N", 0.0, 0.8333, 0.4957], ["N", 1.0, 0.3333, 0.4957], ["Ga", 0.1667, 0.6667, 0.4521], ["Ga", 0.3333, 1.0, 0.4521], ["Ga", 0.1667, 0.1667, 0.4521], ["Ga", 0.3333, 0.5, 0.4521], ["Ga", 0.5, 0.8333, 0.4521], ["Ga", 0.5, 0.3333, 0.4521], ["Ga", 0.6667, 0.6667, 0.4521], ["Ga", 0.8333, 1.0, 0.4521], ["Ga", 0.6667, 0.1667, 0.4521], ["Ga", 0.8333, 0.5, 0.4521], ["Ga", 0.0, 0.8333, 0.4521], ["Ga", 1.0, 0.3333, 0.4521], ["N", 0.0, 0.5, 0.4378], ["N", 0.1667, 0.8333, 0.4378], ["N", 0.0, 0.0, 0.4378], ["N", 0.1667, 0.3333, 0.4378], ["N", 0.3333, 0.6667, 0.4378], ["N", 0.3333, 0.1667, 0.4378], ["N", 0.5, 0.5, 0.4378], ["N", 0.6667, 0.8333, 0.4378], ["N", 0.5, 0.0, 0.4378], ["N", 0.6667, 0.3333, 0.4378], ["N", 0.8333, 0.6667, 0.4378], ["N", 0.8333, 0.1667, 0.4378], ["Ga", 0.0, 0.5, 0.3941], ["Ga", 0.1667, 0.8333, 0.3941], ["Ga", 0.0, 0.0, 0.3941], ["Ga", 0.1667, 0.3333, 0.3941], ["Ga", 0.3333, 0.6667, 0.3941], ["Ga", 0.3333, 0.1667, 0.3941], ["Ga", 0.5, 0.5, 0.3941], ["Ga", 0.6667, 0.8333, 0.3941], ["Ga", 0.5, 0.0, 0.3941], ["Ga", 0.6667, 0.3333, 0.3941], ["Ga", 0.8333, 0.6667, 0.3941], ["Ga", 0.8333, 0.1667, 0.3941], ["N", 0.1667, 0.6667, 0.3798], ["N", 0.3333, 1.0, 0.3798], ["N", 0.1667, 0.1667, 0.3798], ["N", 0.3333, 0.5, 0.3798], ["N", 0.5, 0.8333, 0.3798], ["N", 0.5, 0.3333, 0.3798], ["N", 0.6667, 0.6667, 0.3798], ["N", 0.8333, 1.0, 0.3798], ["N", 0.6667, 0.1667, 0.3798], ["N", 0.8333, 0.5, 0.3798], ["N", 0.0, 0.8333, 0.3798], ["N", 1.0, 0.3333, 0.3798], ["H", 0.3333, 1.0, 0.3571], ["H", 0.1667, 0.1667, 0.3571], ["H", 0.3333, 0.5, 0.3571], ["H", 0.5, 0.8333, 0.3571], ["H", 0.6667, 0.6667, 0.3571], ["H", 0.6667, 0.1667, 0.3571], ["H", 0.8333, 0.5, 0.3571], ["H", 0.0, 0.8333, 0.3571], ["H", 1.0, 0.3333, 0.3571], ["Ga", 0.0084, 0.5058, 0.9983], ["Ga", 0.1685, 0.8373, 0.0013], ["Ga", 0.0034, 0.0061, 0.0022], ["Ga", 0.1752, 0.3371, 0.9992], ["Ga", 0.3373, 0.6738, 0.9981], ["Ga", 0.3311, 0.1633, 0.0023], ["Ga", 0.5054, 0.504, 0.9992], ["Ga", 0.6738, 0.837, 1.0], ["Ga", 0.5063, 0.0027, 0.0029], ["Ga", 0.6635, 0.331, 0.9999], ["Ga", 0.8391, 0.6683, 0.0005], ["Ga", 0.8382, 0.1754, 0.9984], ["N", 0.1707, 0.6697, 0.0146], ["N", 0.3379, 0.9998, 0.0159], ["N", 0.1694, 0.1713, 0.0155], ["N", 0.3393, 0.5064, 0.0131], ["N", 0.5062, 0.8347, 0.0142], ["N", 0.4993, 0.3353, 0.0143], ["N", 0.6703, 0.6694, 0.0142], ["N", 0.8348, 0.0069, 0.014], ["N", 0.6719, 0.1719, 0.0149], ["N", 0.8358, 0.497, 0.0131], ["N", 0.002, 0.8378, 0.0153], ["N", 0.0086, 0.3389, 0.0131], ["Ga", 0.1672, 0.6665, 0.0577], ["Ga", 0.3335, 0.9994, 0.0587], ["Ga", 0.1669, 0.1679, 0.0585], ["Ga", 0.3342, 0.5011, 0.0571], ["Ga", 0.5004, 0.8325, 0.0578], ["Ga", 0.5001, 0.3341, 0.0579], ["Ga", 0.6669, 0.667, 0.0577], ["Ga", 0.8329, 0.0012, 0.0577], ["Ga", 0.668, 0.1679, 0.0581], ["Ga", 0.8341, 0.4992, 0.0573], ["Ga", 0.0002, 0.8337, 0.0583], ["Ga", 0.0014, 0.3343, 0.057], ["N", 0.0, 0.5, 0.0722], ["N", 0.1667, 0.8333, 0.0722], ["N", 0.0, 0.0, 0.0722], ["N", 0.1667, 0.3333, 0.0722], ["N", 0.3333, 0.6667, 0.0722], ["N", 0.3333, 0.1667, 0.0722], ["N", 0.5, 0.5, 0.0722], ["N", 0.6667, 0.8333, 0.0722], ["N", 0.5, 0.0, 0.0722], ["N", 0.6667, 0.3333, 0.0722], ["N", 0.8333, 0.6667, 0.0722], ["N", 0.8333, 0.1667, 0.0722], ["Ga", 0.0, 0.5, 0.1159], ["Ga", 0.1667, 0.8333, 0.1159], ["Ga", 0.0, 0.0, 0.1159], ["Ga", 0.1667, 0.3333, 0.1159], ["Ga", 0.3333, 0.6667, 0.1159], ["Ga", 0.3333, 0.1667, 0.1159], ["Ga", 0.5, 0.5, 0.1159], ["Ga", 0.6667, 0.8333, 0.1159], ["Ga", 0.5, 0.0, 0.1159], ["Ga", 0.6667, 0.3333, 0.1159], ["Ga", 0.8333, 0.6667, 0.1159], ["Ga", 0.8333, 0.1667, 0.1159], ["N", 0.1667, 0.6667, 0.1301], ["N", 0.3333, 1.0, 0.1301], ["N", 0.1667, 0.1667, 0.1301], ["N", 0.3333, 0.5, 0.1301], ["N", 0.5, 0.8333, 0.1301], ["N", 0.5, 0.3333, 0.1301], ["N", 0.6667, 0.6667, 0.1301], ["N", 0.8333, 1.0, 0.1301], ["N", 0.6667, 0.1667, 0.1301], ["N", 0.8333, 0.5, 0.1301], ["N", 0.0, 0.8333, 0.1301], ["N", 1.0, 0.3333, 0.1301], ["Ga", 0.1667, 0.6667, 0.1738], ["Ga", 0.3333, 1.0, 0.1738], ["Ga", 0.1667, 0.1667, 0.1738], ["Ga", 0.3333, 0.5, 0.1738], ["Ga", 0.5, 0.8333, 0.1738], ["Ga", 0.5, 0.3333, 0.1738], ["Ga", 0.6667, 0.6667, 0.1738], ["Ga", 0.8333, 1.0, 0.1738], ["Ga", 0.6667, 0.1667, 0.1738], ["Ga", 0.8333, 0.5, 0.1738], ["Ga", 0.0, 0.8333, 0.1738], ["Ga", 1.0, 0.3333, 0.1738], ["N", 0.0, 0.5, 0.1881], ["N", 0.1667, 0.8333, 0.1881], ["N", 0.0, 0.0, 0.1881], ["N", 0.1667, 0.3333, 0.1881], ["N", 0.3333, 0.6667, 0.1881], ["N", 0.3333, 0.1667, 0.1881], ["N", 0.5, 0.5, 0.1881], ["N", 0.6667, 0.8333, 0.1881], ["N", 0.5, 0.0, 0.1881], ["N", 0.6667, 0.3333, 0.1881], ["N", 0.8333, 0.6667, 0.1881], ["N", 0.8333, 0.1667, 0.1881], ["Ga", 0.0, 0.5, 0.2317], ["Ga", 0.1667, 0.8333, 0.2317], ["Ga", 0.0, 0.0, 0.2317], ["Ga", 0.1667, 0.3333, 0.2317], ["Ga", 0.3333, 0.6667, 0.2317], ["Ga", 0.3333, 0.1667, 0.2317], ["Ga", 0.5, 0.5, 0.2317], ["Ga", 0.6667, 0.8333, 0.2317], ["Ga", 0.5, 0.0, 0.2317], ["Ga", 0.6667, 0.3333, 0.2317], ["Ga", 0.8333, 0.6667, 0.2317], ["Ga", 0.8333, 0.1667, 0.2317], ["N", 0.1667, 0.6667, 0.246], ["N", 0.3333, 1.0, 0.246], ["N", 0.1667, 0.1667, 0.246], ["N", 0.3333, 0.5, 0.246], ["N", 0.5, 0.8333, 0.246], ["N", 0.5, 0.3333, 0.246], ["N", 0.6667, 0.6667, 0.246], ["N", 0.8333, 1.0, 0.246], ["N", 0.6667, 0.1667, 0.246], ["N", 0.8333, 0.5, 0.246], ["N", 0.0, 0.8333, 0.246], ["N", 1.0, 0.3333, 0.246], ["H", 0.3333, 1.0, 0.2688], ["H", 0.1667, 0.1667, 0.2688], ["H", 0.3333, 0.5, 0.2688], ["H", 0.5, 0.8333, 0.2688], ["H", 0.6667, 0.6667, 0.2688], ["H", 0.6667, 0.1667, 0.2688], ["H", 0.8333, 0.5, 0.2688], ["H", 0.0, 0.8333, 0.2688], ["H", 1.0, 0.3333, 0.2688], ["O", 0.8226, 0.1614, 0.6653], ["N", 0.8591, 0.1849, 0.776], ["O", 0.0888, 0.646, 0.8251], ["O", 0.9956, 0.4973, 0.6661], ["O", 0.9544, 0.357, 0.8785], ["N", 0.8697, 0.5386, 0.859], ["Hf", 0.8239, 0.8094, 0.6963], ["Hf", 0.4594, 0.1306, 0.9374], ["O", 0.0602, 0.3118, 0.7222], ["Hf", 0.3243, 0.4213, 0.7558], ["O", 0.6638, 0.4588, 0.7172], ["N", 0.8315, 0.6639, 0.9592], ["Hf", 0.8618, 0.832, 0.9376], ["O", 0.6253, 0.113, 0.8422], ["N", 0.3525, 0.6883, 0.9552], ["N", 0.4715, 0.1446, 0.785], ["O", 0.9502, 0.0043, 0.78], ["Hf", 0.3587, 0.5179, 0.9345], ["O", 0.7529, 0.6165, 0.8151], ["Hf", 0.7446, 0.318, 0.8675], ["O", 0.3319, 0.5573, 0.7238], ["O", 0.3851, 0.7894, 0.8553], ["O", 0.7745, 0.0837, 0.7186], ["Hf", 0.3936, 0.6216, 0.8673], ["O", 0.3894, 0.5975, 0.7895], ["Hf", 0.0388, 0.2007, 0.7942], ["O", 0.5281, 0.0141, 0.9617], ["Hf", 0.9393, 0.3592, 0.7492], ["O", 0.6587, 0.8066, 0.6695], ["O", 0.1574, 0.8207, 0.9612], ["Hf", 0.4253, 0.9645, 0.7532], ["O", 0.5155, 0.5132, 0.9563], ["O", 0.4828, 0.691, 0.9069], ["O", 0.2313, 0.2265, 0.78], ["O", 0.0412, 0.9418, 0.9119], ["O", 0.2021, 0.5034, 0.8443], ["O", 0.3443, 0.3045, 0.8353], ["O", 0.2679, 0.7716, 0.7724], ["O", 0.3349, 0.0595, 0.8568], ["Hf", 0.9522, 0.3585, 0.9288], ["Hf", 0.4782, 0.9864, 0.8719], ["Hf", 0.7723, 0.966, 0.7549], ["O", 0.1802, 0.8439, 0.6658], ["O", 0.0415, 0.2365, 0.9135], ["O", 0.016, 0.5373, 0.7754], ["Hf", 0.2029, 0.7279, 0.9316], ["O", 0.8476, 0.2206, 0.9587], ["Hf", 0.0699, 0.5822, 0.8674], ["O", 0.6075, 0.37, 0.8491], ["O", 0.3198, 0.4247, 0.8897], ["O", 0.229, 0.9153, 0.731], ["O", 0.3452, 0.155, 0.6682], ["O", 0.7157, 0.8116, 0.7904], ["Hf", 0.333, 0.9763, 0.6899], ["Hf", 0.108, 0.9387, 0.8694], ["O", 0.6938, 0.8518, 0.9567], ["O", 0.6705, 0.3345, 0.6679], ["Hf", 0.6783, 0.1727, 0.7986], ["Hf", 0.7273, 0.6029, 0.8641], ["O", 0.2975, 0.1134, 0.9629], ["Hf", 0.0791, 0.7303, 0.7464], ["O", 0.7753, 0.6962, 0.9047], ["O", 0.5784, 0.4653, 0.896], ["O", 0.8226, 0.6552, 0.6667], ["O", 0.5996, 0.984, 0.7738], ["O", 0.5086, 0.0304, 0.6634], ["O", 0.9713, 0.7379, 0.7822], ["Hf", 0.1132, 0.3011, 0.8711], ["O", 0.2127, 0.3416, 0.9576], ["Hf", 0.5598, 0.3167, 0.752], ["O", 0.0548, 0.567, 0.7202], ["Hf", 0.914, 0.8451, 0.8072], ["O", 0.1403, 0.4052, 0.777], ["N", 0.4651, 0.8975, 0.7136], ["O", 0.5547, 0.628, 0.8458], ["O", 0.3742, 0.9173, 0.9156], ["N", 0.3245, 0.6487, 0.6689], ["O", 0.4871, 0.4827, 0.6664], ["Hf", 0.4851, 0.7353, 0.6997], ["O", 0.9198, 0.708, 0.7192], ["O", 0.8053, 0.4096, 0.9143], ["O", 0.5524, 0.1884, 0.8946], ["O", 0.1658, 0.1463, 0.8791], ["O", 0.3874, 0.3257, 0.7268], ["Hf", 0.152, 0.1434, 0.9305], ["O", 0.9269, 0.984, 0.7224], ["Hf", 0.5429, 0.87, 0.9339], ["Hf", 0.4934, 0.3383, 0.6888], ["O", 0.6095, 0.3115, 0.9586], ["O", 0.9068, 0.8202, 0.8528], ["O", 0.7441, 0.3678, 0.7744], ["O", 0.3555, 0.2194, 0.9166], ["O", 0.0118, 0.1887, 0.8363], ["Hf", 0.6593, 0.1436, 0.6951], ["O", 0.1199, 0.9827, 0.8212], ["O", 0.1798, 0.5564, 0.9044], ["O", 0.9997, 0.0179, 0.9612], ["O", 0.6234, 0.9775, 0.8976], ["N", 0.5058, 0.157, 0.7208], ["Hf", 0.9583, 0.1429, 0.6929], ["O", 0.5131, 0.4581, 0.774], ["O", 0.1247, 0.7668, 0.8879], ["O", 0.0436, 0.5233, 0.9566], ["O", 0.9574, 0.9821, 0.6674], ["O", 0.6686, 0.7807, 0.7269], ["Hf", 0.423, 0.2855, 0.8746], ["Hf", 0.6926, 0.4983, 0.9335], ["Hf", 0.5749, 0.6222, 0.8012], ["O", 0.1252, 0.3164, 0.6675], ["Hf", 0.1611, 0.4959, 0.6906], ["O", 0.8127, 0.3344, 0.7152], ["Hf", 0.3112, 0.1455, 0.8106], ["Hf", 0.2062, 0.5984, 0.7976], ["O", 0.8309, 0.3372, 0.8243], ["Hf", 0.878, 0.5282, 0.8094], ["Hf", 0.8548, 0.5215, 0.6946]]}, "definitions": "The barrier for holes is the channel's valence edge less the insulator's, and that for electrons is the insulator's conduction edge less the channel's. By our own rule, the glass's valence edge passes over one filled level for every 20 anions, which in oxides usually puts it 0.2 to 0.7 eV under the highest, and with nitrogen can put it further. Its conduction edge passes over up to as many empty levels that are spread over fewer than ten atoms.", "run_times": ["r²SCAN and HSE06 on the channel's crystal (4 atoms): 11 s on 16 vCPUs (Intel Xeon).", "melt, quench and vibrations of the glass with PET-MAD, 6 runs (99 atoms): 1,754 to 2,446 s each on 4 vCPUs (AMD EPYC).", "r²SCAN relaxation of the glass in the DFT code, 6 runs (99 atoms): 129 to 827 s each on 16 vCPUs (AMD EPYC, Intel Xeon).", "levels of the glass in the DFT code, once with HSE06 and twice with dielectric-dependent PBE0, 6 runs (99 atoms): 423 to 873 s each on 16 vCPUs (AMD EPYC, Intel Xeon).", "melt and quench of the insulator on the channel with PET-MAD, 10 runs (284 atoms): 1,059 to 1,994 s each on 16 vCPUs (AMD EPYC).", "r²SCAN relaxation of the stack in the DFT code, 10 runs (374 atoms): 414 to 840 s each on 16 vCPUs (AMD EPYC, Intel Xeon)."]}